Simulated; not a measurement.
{"material": "amorphous Y₀.₆Ti₀.₄O₁.₇ on GaN", "family": "amorphous insulators on GaN and silicon carbide", "design": {"channel": "GaN", "host": "Y", "guest": "Ti", "share": 0.4, "nitrogen": 0}, "what": "one periodic stack of amorphous Y₀.₆Ti₀.₄O₁.₇ and GaN(0001), with two interfaces", "formula": "Ga120Ti16Y24H18N120O77", "method": "Quenched from the melt with the learned potential PET-MAD, and partly relaxed in r²SCAN with the channel's inner planes held. The barriers use this stack's line-up, HSE06 edges for the channel, and dielectric-dependent PBE0 edges for the vibrating glass. The channel is two mirrored halves, whose backs are capped with hydrogen and face each other across a gap.", "check_against_measurements": {"summary": "Barriers for holes were compared with 18 photoemission values from three groups, mostly of simple oxides on GaN. A change of insulator within one group's values was 0.63 eV off, against 1.03 eV for predicting no change, but among the metal oxides alone it was hardly better than predicting no change. Barriers for electrons failed the same check (1.6 eV off, no better than no change), and oxynitrides, the interface's own dipole and the other properties are unchecked.", "properties": {"barrier for holes": {"bar": "missed, with an error in a change of 0.63 eV, where 0.5 was allowed and predicting no change gives 1.03", "least_change_taken_as_resolved": "0.65 eV"}}, "failed": {"barrier for electrons": "an error in a change of 1.63 eV, against a bar of 0.50 and 1.60 for predicting no change"}}, "known_limit": "Against 12 measured cases on GaN and SiC, ten of this method's conduction edges were within about 0.8 eV, as often high as low. MgO's was about 3 eV too low, and that of an oxide of Al and Ti 1.5 eV too high. So a change in the barrier for electrons between insulators was no better than predicting none.", "caveats": ["By our own rule, a cell is partly crystallised if its cations' strongest Bragg peak is over half a perfect crystal's. Glassy ones have 0.15 to 0.4 of it, and some lie between.", "The hybrid's gaps of these glasses can miss those of real films by about 2 eV either way. Silica's is 9.9 eV against a measured 8.9 (Afanas'ev and Stesmans, 2000), and MgO's barriers on GaN are 2.3 eV for holes and 0.1 for electrons, against a measured 1.2 and 2.8 (Supardan and colleagues, 2019)."], "quench_ps": 13.8, "partly_crystallised": false, "strongest_bragg_peak_of_the_cations": 0.3, "barriers_ev": {"electrons": 0.75, "holes": 1.565}, "r2scan_gap_at_one_k_point_ev": 2.414, "largest_force_left_ev_angstrom": 0.168, "structure_from_learned_potential": {"lattice_angstrom": [[9.567, 5.524, 0.0], [-9.567, 5.524, 0.0], [0.0, 0.0, 45.436]], "sites_fractional": [["Ga", 0.0, 0.501, 0.6185], ["Ga", 0.1673, 0.8362, 0.6175], ["Ga", 0.0031, 0.0028, 0.6182], ["Ga", 0.1765, 0.3383, 0.6196], ["Ga", 0.3309, 0.6722, 0.6161], ["Ga", 0.3331, 0.1621, 0.6181], ["Ga", 0.5026, 0.5119, 0.6188], ["Ga", 0.6719, 0.8403, 0.6173], ["Ga", 0.5123, 0.0046, 0.6152], ["Ga", 0.6578, 0.3333, 0.6195], ["Ga", 0.8338, 0.6641, 0.6194], ["Ga", 0.8412, 0.1742, 0.6172], ["N", 0.1623, 0.6689, 0.6029], ["N", 0.3391, 0.9997, 0.6036], ["N", 0.169, 0.167, 0.6041], ["N", 0.3351, 0.5062, 0.6035], ["N", 0.504, 0.8346, 0.6025], ["N", 0.494, 0.3369, 0.6045], ["N", 0.6717, 0.6721, 0.6041], ["N", 0.8386, 0.0051, 0.6035], ["N", 0.6751, 0.1776, 0.6028], ["N", 0.8296, 0.4971, 0.6045], ["N", 0.9986, 0.8341, 0.6042], ["N", 0.0095, 0.3393, 0.6042], ["Ga", 0.1655, 0.6667, 0.5603], ["Ga", 0.3338, 0.9999, 0.5604], ["Ga", 0.1669, 0.1669, 0.5609], ["Ga", 0.3335, 0.5002, 0.5607], ["Ga", 0.5007, 0.8331, 0.5599], ["Ga", 0.4993, 0.334, 0.5611], ["Ga", 0.6675, 0.6671, 0.5609], ["Ga", 0.8342, 0.0006, 0.5605], ["Ga", 0.6686, 0.1693, 0.5602], ["Ga", 0.8326, 0.4993, 0.5613], ["Ga", 0.9992, 0.833, 0.5609], ["Ga", 0.0019, 0.3346, 0.561], ["N", 0.0, 0.5, 0.5463], ["N", 0.1667, 0.8333, 0.5463], ["N", 0.0, 0.0, 0.5463], ["N", 0.1667, 0.3333, 0.5463], ["N", 0.3333, 0.6667, 0.5463], ["N", 0.3333, 0.1667, 0.5463], ["N", 0.5, 0.5, 0.5463], ["N", 0.6667, 0.8333, 0.5463], ["N", 0.5, 0.0, 0.5463], ["N", 0.6667, 0.3333, 0.5463], ["N", 0.8333, 0.6667, 0.5463], ["N", 0.8333, 0.1667, 0.5463], ["Ga", 0.0, 0.5, 0.5032], ["Ga", 0.1667, 0.8333, 0.5032], ["Ga", 0.0, 0.0, 0.5032], ["Ga", 0.1667, 0.3333, 0.5032], ["Ga", 0.3333, 0.6667, 0.5032], ["Ga", 0.3333, 0.1667, 0.5032], ["Ga", 0.5, 0.5, 0.5032], ["Ga", 0.6667, 0.8333, 0.5032], ["Ga", 0.5, 0.0, 0.5032], ["Ga", 0.6667, 0.3333, 0.5032], ["Ga", 0.8333, 0.6667, 0.5032], ["Ga", 0.8333, 0.1667, 0.5032], ["N", 0.1667, 0.6667, 0.4891], ["N", 0.3333, 1.0, 0.4891], ["N", 0.1667, 0.1667, 0.4891], ["N", 0.3333, 0.5, 0.4891], ["N", 0.5, 0.8333, 0.4891], ["N", 0.5, 0.3333, 0.4891], ["N", 0.6667, 0.6667, 0.4891], ["N", 0.8333, 1.0, 0.4891], ["N", 0.6667, 0.1667, 0.4891], ["N", 0.8333, 0.5, 0.4891], ["N", 0.0, 0.8333, 0.4891], ["N", 1.0, 0.3333, 0.4891], ["Ga", 0.1667, 0.6667, 0.446], ["Ga", 0.3333, 1.0, 0.446], ["Ga", 0.1667, 0.1667, 0.446], ["Ga", 0.3333, 0.5, 0.446], ["Ga", 0.5, 0.8333, 0.446], ["Ga", 0.5, 0.3333, 0.446], ["Ga", 0.6667, 0.6667, 0.446], ["Ga", 0.8333, 1.0, 0.446], ["Ga", 0.6667, 0.1667, 0.446], ["Ga", 0.8333, 0.5, 0.446], ["Ga", 0.0, 0.8333, 0.446], ["Ga", 1.0, 0.3333, 0.446], ["N", 0.0, 0.5, 0.4319], ["N", 0.1667, 0.8333, 0.4319], ["N", 0.0, 0.0, 0.4319], ["N", 0.1667, 0.3333, 0.4319], ["N", 0.3333, 0.6667, 0.4319], ["N", 0.3333, 0.1667, 0.4319], ["N", 0.5, 0.5, 0.4319], ["N", 0.6667, 0.8333, 0.4319], ["N", 0.5, 0.0, 0.4319], ["N", 0.6667, 0.3333, 0.4319], ["N", 0.8333, 0.6667, 0.4319], ["N", 0.8333, 0.1667, 0.4319], ["Ga", 0.0, 0.5, 0.3889], ["Ga", 0.1667, 0.8333, 0.3889], ["Ga", 0.0, 0.0, 0.3889], ["Ga", 0.1667, 0.3333, 0.3889], ["Ga", 0.3333, 0.6667, 0.3889], ["Ga", 0.3333, 0.1667, 0.3889], ["Ga", 0.5, 0.5, 0.3889], ["Ga", 0.6667, 0.8333, 0.3889], ["Ga", 0.5, 0.0, 0.3889], ["Ga", 0.6667, 0.3333, 0.3889], ["Ga", 0.8333, 0.6667, 0.3889], ["Ga", 0.8333, 0.1667, 0.3889], ["N", 0.1667, 0.6667, 0.3748], ["N", 0.3333, 1.0, 0.3748], ["N", 0.1667, 0.1667, 0.3748], ["N", 0.3333, 0.5, 0.3748], ["N", 0.5, 0.8333, 0.3748], ["N", 0.5, 0.3333, 0.3748], ["N", 0.6667, 0.6667, 0.3748], ["N", 0.8333, 1.0, 0.3748], ["N", 0.6667, 0.1667, 0.3748], ["N", 0.8333, 0.5, 0.3748], ["N", 0.0, 0.8333, 0.3748], ["N", 1.0, 0.3333, 0.3748], ["H", 0.3333, 1.0, 0.3523], ["H", 0.1667, 0.1667, 0.3523], ["H", 0.3333, 0.5, 0.3523], ["H", 0.5, 0.8333, 0.3523], ["H", 0.6667, 0.6667, 0.3523], ["H", 0.6667, 0.1667, 0.3523], ["H", 0.8333, 0.5, 0.3523], ["H", 0.0, 0.8333, 0.3523], ["H", 1.0, 0.3333, 0.3523], ["Ga", 0.9962, 0.4959, 0.0001], ["Ga", 0.1647, 0.8311, 0.9979], ["Ga", 0.9931, 0.9946, 1.0], ["Ga", 0.1584, 0.3249, 0.0009], ["Ga", 0.333, 0.6683, 0.0001], ["Ga", 0.3246, 0.1616, 0.9991], ["Ga", 0.4933, 0.4955, 1.0], ["Ga", 0.6626, 0.831, 0.9998], ["Ga", 0.4971, 0.9946, 0.9984], ["Ga", 0.662, 0.3303, 0.9984], ["Ga", 0.8266, 0.661, 0.0012], ["Ga", 0.8304, 0.1655, 0.0009], ["N", 0.164, 0.6648, 0.0132], ["N", 0.3314, 0.9975, 0.013], ["N", 0.1595, 0.1595, 0.0148], ["N", 0.3271, 0.4964, 0.0134], ["N", 0.4985, 0.8322, 0.0147], ["N", 0.4935, 0.3282, 0.0133], ["N", 0.6603, 0.6636, 0.014], ["N", 0.8288, 0.9967, 0.0144], ["N", 0.6614, 0.1642, 0.0129], ["N", 0.8288, 0.4954, 0.0141], ["N", 0.9959, 0.8286, 0.0133], ["N", 0.9961, 0.3304, 0.0148], ["Ga", 0.1665, 0.6669, 0.0565], ["Ga", 0.3333, 0.9997, 0.0562], ["Ga", 0.1661, 0.1656, 0.0573], ["Ga", 0.3327, 0.4997, 0.0568], ["Ga", 0.5002, 0.8337, 0.0572], ["Ga", 0.4992, 0.3323, 0.0565], ["Ga", 0.6657, 0.6666, 0.0571], ["Ga", 0.833, 0.9995, 0.0571], ["Ga", 0.6655, 0.1663, 0.0565], ["Ga", 0.8327, 0.499, 0.057], ["Ga", 0.0002, 0.8331, 0.0567], ["Ga", 0.9997, 0.3331, 0.0574], ["N", 0.0, 0.5, 0.0712], ["N", 0.1667, 0.8333, 0.0712], ["N", 0.0, 0.0, 0.0712], ["N", 0.1667, 0.3333, 0.0712], ["N", 0.3333, 0.6667, 0.0712], ["N", 0.3333, 0.1667, 0.0712], ["N", 0.5, 0.5, 0.0712], ["N", 0.6667, 0.8333, 0.0712], ["N", 0.5, 0.0, 0.0712], ["N", 0.6667, 0.3333, 0.0712], ["N", 0.8333, 0.6667, 0.0712], ["N", 0.8333, 0.1667, 0.0712], ["Ga", 0.0, 0.5, 0.1143], ["Ga", 0.1667, 0.8333, 0.1143], ["Ga", 0.0, 0.0, 0.1143], ["Ga", 0.1667, 0.3333, 0.1143], ["Ga", 0.3333, 0.6667, 0.1143], ["Ga", 0.3333, 0.1667, 0.1143], ["Ga", 0.5, 0.5, 0.1143], ["Ga", 0.6667, 0.8333, 0.1143], ["Ga", 0.5, 0.0, 0.1143], ["Ga", 0.6667, 0.3333, 0.1143], ["Ga", 0.8333, 0.6667, 0.1143], ["Ga", 0.8333, 0.1667, 0.1143], ["N", 0.1667, 0.6667, 0.1284], ["N", 0.3333, 1.0, 0.1284], ["N", 0.1667, 0.1667, 0.1284], ["N", 0.3333, 0.5, 0.1284], ["N", 0.5, 0.8333, 0.1284], ["N", 0.5, 0.3333, 0.1284], ["N", 0.6667, 0.6667, 0.1284], ["N", 0.8333, 1.0, 0.1284], ["N", 0.6667, 0.1667, 0.1284], ["N", 0.8333, 0.5, 0.1284], ["N", 0.0, 0.8333, 0.1284], ["N", 1.0, 0.3333, 0.1284], ["Ga", 0.1667, 0.6667, 0.1715], ["Ga", 0.3333, 1.0, 0.1715], ["Ga", 0.1667, 0.1667, 0.1715], ["Ga", 0.3333, 0.5, 0.1715], ["Ga", 0.5, 0.8333, 0.1715], ["Ga", 0.5, 0.3333, 0.1715], ["Ga", 0.6667, 0.6667, 0.1715], ["Ga", 0.8333, 1.0, 0.1715], ["Ga", 0.6667, 0.1667, 0.1715], ["Ga", 0.8333, 0.5, 0.1715], ["Ga", 0.0, 0.8333, 0.1715], ["Ga", 1.0, 0.3333, 0.1715], ["N", 0.0, 0.5, 0.1856], ["N", 0.1667, 0.8333, 0.1856], ["N", 0.0, 0.0, 0.1856], ["N", 0.1667, 0.3333, 0.1856], ["N", 0.3333, 0.6667, 0.1856], ["N", 0.3333, 0.1667, 0.1856], ["N", 0.5, 0.5, 0.1856], ["N", 0.6667, 0.8333, 0.1856], ["N", 0.5, 0.0, 0.1856], ["N", 0.6667, 0.3333, 0.1856], ["N", 0.8333, 0.6667, 0.1856], ["N", 0.8333, 0.1667, 0.1856], ["Ga", 0.0, 0.5, 0.2286], ["Ga", 0.1667, 0.8333, 0.2286], ["Ga", 0.0, 0.0, 0.2286], ["Ga", 0.1667, 0.3333, 0.2286], ["Ga", 0.3333, 0.6667, 0.2286], ["Ga", 0.3333, 0.1667, 0.2286], ["Ga", 0.5, 0.5, 0.2286], ["Ga", 0.6667, 0.8333, 0.2286], ["Ga", 0.5, 0.0, 0.2286], ["Ga", 0.6667, 0.3333, 0.2286], ["Ga", 0.8333, 0.6667, 0.2286], ["Ga", 0.8333, 0.1667, 0.2286], ["N", 0.1667, 0.6667, 0.2427], ["N", 0.3333, 1.0, 0.2427], ["N", 0.1667, 0.1667, 0.2427], ["N", 0.3333, 0.5, 0.2427], ["N", 0.5, 0.8333, 0.2427], ["N", 0.5, 0.3333, 0.2427], ["N", 0.6667, 0.6667, 0.2427], ["N", 0.8333, 1.0, 0.2427], ["N", 0.6667, 0.1667, 0.2427], ["N", 0.8333, 0.5, 0.2427], ["N", 0.0, 0.8333, 0.2427], ["N", 1.0, 0.3333, 0.2427], ["H", 0.3333, 1.0, 0.2652], ["H", 0.1667, 0.1667, 0.2652], ["H", 0.3333, 0.5, 0.2652], ["H", 0.5, 0.8333, 0.2652], ["H", 0.6667, 0.6667, 0.2652], ["H", 0.6667, 0.1667, 0.2652], ["H", 0.8333, 0.5, 0.2652], ["H", 0.0, 0.8333, 0.2652], ["H", 1.0, 0.3333, 0.2652], ["O", 0.2689, 0.7821, 0.7748], ["Y", 0.4826, 0.0912, 0.6874], ["O", 0.8503, 0.167, 0.7677], ["O", 0.3223, 0.7008, 0.6555], ["O", 0.8569, 0.3158, 0.8934], ["O", 0.1125, 0.7825, 0.8581], ["O", 0.4731, 0.2366, 0.718], ["Ti", 0.9674, 0.4552, 0.9217], ["O", 0.2504, 0.0143, 0.7671], ["Y", 0.1568, 0.6819, 0.6858], ["O", 0.1562, 0.8497, 0.6584], ["O", 0.6662, 0.8528, 0.9585], ["Ti", 0.8222, 0.0244, 0.9385], ["O", 0.8414, 0.0265, 0.7084], ["O", 0.1614, 0.8374, 0.9576], ["O", 0.4534, 0.4328, 0.8608], ["O", 0.287, 0.9175, 0.7107], ["Ti", 0.6514, 0.495, 0.9418], ["O", 0.4213, 0.4599, 0.7296], ["Y", 0.3501, 0.2246, 0.8767], ["Y", 0.4914, 0.4126, 0.8141], ["O", 0.6394, 0.581, 0.7846], ["O", 0.1317, 0.334, 0.734], ["Ti", 0.6154, 0.5926, 0.7438], ["O", 0.0819, 0.1313, 0.7727], ["Y", 0.3442, 0.6707, 0.8075], ["Y", 0.9794, 0.8001, 0.9324], ["O", 0.2016, 0.1504, 0.7066], ["Y", 0.3418, 0.0012, 0.9302], ["O", 0.1294, 0.4753, 0.9067], ["O", 0.7166, 0.2082, 0.7024], ["Ti", 0.7934, 0.3848, 0.8193], ["O", 0.4501, 0.6625, 0.765], ["O", 0.5061, 0.2923, 0.7776], ["O", 0.2757, 0.3002, 0.9124], ["O", 0.157, 0.0192, 0.9067], ["O", 0.5295, 0.0361, 0.7557], ["O", 0.2913, 0.6262, 0.7145], ["O", 0.4858, 0.9676, 0.9576], ["O", 0.7891, 0.751, 0.8375], ["Y", 0.4837, 0.712, 0.6832], ["Y", 0.6807, 0.9431, 0.7472], ["Ti", 0.2981, 0.529, 0.7447], ["O", 0.9874, 0.4736, 0.9603], ["O", 0.5791, 0.0326, 0.6533], ["O", 0.0051, 0.2521, 0.8143], ["Y", 0.3168, 0.2369, 0.7521], ["O", 0.7074, 0.1919, 0.828], ["Ti", 0.1509, 0.1586, 0.9354], ["O", 0.1419, 0.2204, 0.8574], ["O", 0.157, 0.3034, 0.9605], ["O", 0.7786, 0.8181, 0.7648], ["O", 0.5046, 0.5438, 0.6593], ["O", 0.8575, 0.7912, 0.8927], ["Ti", 0.1619, 0.1832, 0.8185], ["Y", 0.6468, 0.2765, 0.7493], ["O", 0.6689, 0.9774, 0.9117], ["O", 0.0168, 0.8707, 0.7116], ["Y", 0.9651, 0.9885, 0.8703], ["Y", 0.8262, 0.8147, 0.6854], ["O", 0.019, 0.7641, 0.7867], ["Ti", 0.0395, 0.2739, 0.7712], ["O", 0.8327, 0.1584, 0.9602], ["O", 0.2826, 0.3482, 0.7937], ["O", 0.3586, 0.8528, 0.8357], ["O", 0.9716, 0.9858, 0.9584], ["O", 0.5258, 0.6636, 0.8259], ["O", 0.9702, 0.1096, 0.9117], ["Ti", 0.5065, 0.8243, 0.934], ["O", 0.9883, 0.5729, 0.7186], ["Y", 0.0574, 0.371, 0.8627], ["O", 0.9949, 0.5059, 0.6591], ["Y", 0.1972, 0.9089, 0.8154], ["O", 0.3284, 0.1294, 0.6596], ["O", 0.2125, 0.3307, 0.6594], ["O", 0.5615, 0.9239, 0.7052], ["Y", 0.0008, 0.9109, 0.7594], ["O", 0.8213, 0.0635, 0.8536], ["O", 0.9501, 0.4798, 0.8398], ["Ti", 0.3427, 0.933, 0.7504], ["O", 0.8279, 0.649, 0.6603], ["O", 0.4865, 0.6781, 0.9095], ["O", 0.3571, 0.8324, 0.9029], ["O", 0.1576, 0.4965, 0.7758], ["O", 0.2861, 0.1384, 0.9588], ["Y", 0.8099, 0.4625, 0.6855], ["O", 0.6899, 0.9292, 0.8011], ["Y", 0.6662, 0.1293, 0.8807], ["Y", 0.0263, 0.5956, 0.7644], ["O", 0.7011, 0.5093, 0.7269], ["O", 0.9669, 0.6105, 0.9087], ["O", 0.6686, 0.5182, 0.9027], ["O", 0.8287, 0.4162, 0.78], ["O", 0.2345, 0.588, 0.8514], ["Y", 0.5968, 0.6409, 0.8744], ["O", 0.3154, 0.1598, 0.8281], ["O", 0.8762, 0.1734, 0.6575], ["O", 0.4817, 0.1402, 0.8931], ["O", 0.0185, 0.0025, 0.6609], ["O", 0.699, 0.4551, 0.8367], ["Y", 0.3084, 0.4925, 0.9334], ["O", 0.3685, 0.6837, 0.9598], ["O", 0.657, 0.3487, 0.9577], ["O", 0.6458, 0.7276, 0.7161], ["O", 0.6875, 0.8629, 0.6585], ["O", 0.0458, 0.9924, 0.8225], ["Ti", 0.8054, 0.1039, 0.8158], ["Y", 0.8797, 0.6241, 0.866], ["Ti", 0.695, 0.7516, 0.8054], ["O", 0.4966, 0.4931, 0.9585], ["Ti", 0.7212, 0.0551, 0.6815], ["O", 0.6142, 0.3271, 0.6598], ["Y", 0.4116, 0.3422, 0.6816], ["Ti", 0.2608, 0.7541, 0.8678], ["O", 0.8031, 0.6484, 0.9601], ["Y", 0.0489, 0.213, 0.6905], ["Ti", 0.1529, 0.9853, 0.6843]]}, "structure_after_r2scan": {"lattice_angstrom": [[9.567, 5.524, 0.0], [-9.567, 5.524, 0.0], [0.0, 0.0, 45.436]], "sites_fractional": [["Ga", 0.0014, 0.4995, 0.6184], ["Ga", 0.1675, 0.8348, 0.6174], ["Ga", 0.0015, 0.9998, 0.6181], ["Ga", 0.1759, 0.3359, 0.6195], ["Ga", 0.3325, 0.6702, 0.6179], ["Ga", 0.3321, 0.16, 0.6179], ["Ga", 0.5033, 0.5113, 0.6191], ["Ga", 0.6699, 0.837, 0.6184], ["Ga", 0.5115, 0.0025, 0.6152], ["Ga", 0.657, 0.3307, 0.6192], ["Ga", 0.8345, 0.6625, 0.6193], ["Ga", 0.8405, 0.1722, 0.6175], ["N", 0.1653, 0.668, 0.6035], ["N", 0.3393, 0.9987, 0.6035], ["N", 0.1679, 0.1644, 0.6041], ["N", 0.3353, 0.5047, 0.6039], ["N", 0.5034, 0.8322, 0.603], ["N", 0.4935, 0.3356, 0.6046], ["N", 0.6722, 0.6713, 0.6043], ["N", 0.8365, 0.0022, 0.604], ["N", 0.6746, 0.1751, 0.6029], ["N", 0.8302, 0.4952, 0.6045], ["N", 0.9991, 0.8325, 0.6041], ["N", 0.0089, 0.3366, 0.6043], ["Ga", 0.1664, 0.6667, 0.5606], ["Ga", 0.334, 0.9998, 0.5603], ["Ga", 0.1667, 0.1666, 0.5609], ["Ga", 0.3335, 0.5004, 0.561], ["Ga", 0.5004, 0.8324, 0.5602], ["Ga", 0.499, 0.334, 0.5611], ["Ga", 0.6676, 0.6673, 0.5611], ["Ga", 0.8337, 0.0001, 0.5607], ["Ga", 0.6686, 0.169, 0.5603], ["Ga", 0.8327, 0.4991, 0.5613], ["Ga", 0.9992, 0.8329, 0.5608], ["Ga", 0.0018, 0.3342, 0.561], ["N", 0.0, 0.5, 0.5463], ["N", 0.1667, 0.8333, 0.5463], ["N", 0.0, 0.0, 0.5463], ["N", 0.1667, 0.3333, 0.5463], ["N", 0.3333, 0.6667, 0.5463], ["N", 0.3333, 0.1667, 0.5463], ["N", 0.5, 0.5, 0.5463], ["N", 0.6667, 0.8333, 0.5463], ["N", 0.5, 0.0, 0.5463], ["N", 0.6667, 0.3333, 0.5463], ["N", 0.8333, 0.6667, 0.5463], ["N", 0.8333, 0.1667, 0.5463], ["Ga", 0.0, 0.5, 0.5032], ["Ga", 0.1667, 0.8333, 0.5032], ["Ga", 0.0, 0.0, 0.5032], ["Ga", 0.1667, 0.3333, 0.5032], ["Ga", 0.3333, 0.6667, 0.5032], ["Ga", 0.3333, 0.1667, 0.5032], ["Ga", 0.5, 0.5, 0.5032], ["Ga", 0.6667, 0.8333, 0.5032], ["Ga", 0.5, 0.0, 0.5032], ["Ga", 0.6667, 0.3333, 0.5032], ["Ga", 0.8333, 0.6667, 0.5032], ["Ga", 0.8333, 0.1667, 0.5032], ["N", 0.1667, 0.6667, 0.4891], ["N", 0.3333, 1.0, 0.4891], ["N", 0.1667, 0.1667, 0.4891], ["N", 0.3333, 0.5, 0.4891], ["N", 0.5, 0.8333, 0.4891], ["N", 0.5, 0.3333, 0.4891], ["N", 0.6667, 0.6667, 0.4891], ["N", 0.8333, 1.0, 0.4891], ["N", 0.6667, 0.1667, 0.4891], ["N", 0.8333, 0.5, 0.4891], ["N", 0.0, 0.8333, 0.4891], ["N", 1.0, 0.3333, 0.4891], ["Ga", 0.1667, 0.6667, 0.446], ["Ga", 0.3333, 1.0, 0.446], ["Ga", 0.1667, 0.1667, 0.446], ["Ga", 0.3333, 0.5, 0.446], ["Ga", 0.5, 0.8333, 0.446], ["Ga", 0.5, 0.3333, 0.446], ["Ga", 0.6667, 0.6667, 0.446], ["Ga", 0.8333, 1.0, 0.446], ["Ga", 0.6667, 0.1667, 0.446], ["Ga", 0.8333, 0.5, 0.446], ["Ga", 0.0, 0.8333, 0.446], ["Ga", 1.0, 0.3333, 0.446], ["N", 0.0, 0.5, 0.4319], ["N", 0.1667, 0.8333, 0.4319], ["N", 0.0, 0.0, 0.4319], ["N", 0.1667, 0.3333, 0.4319], ["N", 0.3333, 0.6667, 0.4319], ["N", 0.3333, 0.1667, 0.4319], ["N", 0.5, 0.5, 0.4319], ["N", 0.6667, 0.8333, 0.4319], ["N", 0.5, 0.0, 0.4319], ["N", 0.6667, 0.3333, 0.4319], ["N", 0.8333, 0.6667, 0.4319], ["N", 0.8333, 0.1667, 0.4319], ["Ga", 0.0, 0.5, 0.3889], ["Ga", 0.1667, 0.8333, 0.3889], ["Ga", 0.0, 0.0, 0.3889], ["Ga", 0.1667, 0.3333, 0.3889], ["Ga", 0.3333, 0.6667, 0.3889], ["Ga", 0.3333, 0.1667, 0.3889], ["Ga", 0.5, 0.5, 0.3889], ["Ga", 0.6667, 0.8333, 0.3889], ["Ga", 0.5, 0.0, 0.3889], ["Ga", 0.6667, 0.3333, 0.3889], ["Ga", 0.8333, 0.6667, 0.3889], ["Ga", 0.8333, 0.1667, 0.3889], ["N", 0.1667, 0.6667, 0.3748], ["N", 0.3333, 1.0, 0.3748], ["N", 0.1667, 0.1667, 0.3748], ["N", 0.3333, 0.5, 0.3748], ["N", 0.5, 0.8333, 0.3748], ["N", 0.5, 0.3333, 0.3748], ["N", 0.6667, 0.6667, 0.3748], ["N", 0.8333, 1.0, 0.3748], ["N", 0.6667, 0.1667, 0.3748], ["N", 0.8333, 0.5, 0.3748], ["N", 0.0, 0.8333, 0.3748], ["N", 1.0, 0.3333, 0.3748], ["H", 0.3333, 1.0, 0.3523], ["H", 0.1667, 0.1667, 0.3523], ["H", 0.3333, 0.5, 0.3523], ["H", 0.5, 0.8333, 0.3523], ["H", 0.6667, 0.6667, 0.3523], ["H", 0.6667, 0.1667, 0.3523], ["H", 0.8333, 0.5, 0.3523], ["H", 0.0, 0.8333, 0.3523], ["H", 1.0, 0.3333, 0.3523], ["Ga", 0.9986, 0.4976, 0.9987], ["Ga", 0.1677, 0.8337, 0.9976], ["Ga", 0.9957, 0.9972, 0.9998], ["Ga", 0.1615, 0.328, 0.0], ["Ga", 0.3357, 0.6705, 0.9997], ["Ga", 0.3267, 0.1642, 0.9992], ["Ga", 0.4965, 0.4981, 0.9998], ["Ga", 0.6654, 0.8339, 0.9997], ["Ga", 0.4993, 0.9971, 0.9986], ["Ga", 0.664, 0.3324, 0.9985], ["Ga", 0.8299, 0.6636, 0.001], ["Ga", 0.8326, 0.1675, 0.0009], ["N", 0.1661, 0.6663, 0.0127], ["N", 0.3336, 1.0, 0.0131], ["N", 0.1616, 0.1626, 0.0145], ["N", 0.33, 0.4988, 0.0131], ["N", 0.5009, 0.8343, 0.0145], ["N", 0.4959, 0.3307, 0.0134], ["N", 0.6635, 0.6662, 0.0138], ["N", 0.8312, 0.999, 0.0144], ["N", 0.664, 0.1665, 0.0129], ["N", 0.832, 0.4975, 0.0136], ["N", 0.9987, 0.8312, 0.0132], ["N", 0.9989, 0.3332, 0.0143], ["Ga", 0.1665, 0.6668, 0.0562], ["Ga", 0.3335, 0.9999, 0.0563], ["Ga", 0.1661, 0.1661, 0.0571], ["Ga", 0.3329, 0.4999, 0.0566], ["Ga", 0.5003, 0.8338, 0.0571], ["Ga", 0.4994, 0.3326, 0.0566], ["Ga", 0.6661, 0.6669, 0.057], ["Ga", 0.8332, 0.9997, 0.0571], ["Ga", 0.6657, 0.1666, 0.0565], ["Ga", 0.8333, 0.4992, 0.0567], ["Ga", 0.0005, 0.8334, 0.0566], ["Ga", 0.0002, 0.3337, 0.0571], ["N", 0.0, 0.5, 0.0712], ["N", 0.1667, 0.8333, 0.0712], ["N", 0.0, 0.0, 0.0712], ["N", 0.1667, 0.3333, 0.0712], ["N", 0.3333, 0.6667, 0.0712], ["N", 0.3333, 0.1667, 0.0712], ["N", 0.5, 0.5, 0.0712], ["N", 0.6667, 0.8333, 0.0712], ["N", 0.5, 0.0, 0.0712], ["N", 0.6667, 0.3333, 0.0712], ["N", 0.8333, 0.6667, 0.0712], ["N", 0.8333, 0.1667, 0.0712], ["Ga", 0.0, 0.5, 0.1143], ["Ga", 0.1667, 0.8333, 0.1143], ["Ga", 0.0, 0.0, 0.1143], ["Ga", 0.1667, 0.3333, 0.1143], ["Ga", 0.3333, 0.6667, 0.1143], ["Ga", 0.3333, 0.1667, 0.1143], ["Ga", 0.5, 0.5, 0.1143], ["Ga", 0.6667, 0.8333, 0.1143], ["Ga", 0.5, 0.0, 0.1143], ["Ga", 0.6667, 0.3333, 0.1143], ["Ga", 0.8333, 0.6667, 0.1143], ["Ga", 0.8333, 0.1667, 0.1143], ["N", 0.1667, 0.6667, 0.1284], ["N", 0.3333, 1.0, 0.1284], ["N", 0.1667, 0.1667, 0.1284], ["N", 0.3333, 0.5, 0.1284], ["N", 0.5, 0.8333, 0.1284], ["N", 0.5, 0.3333, 0.1284], ["N", 0.6667, 0.6667, 0.1284], ["N", 0.8333, 1.0, 0.1284], ["N", 0.6667, 0.1667, 0.1284], ["N", 0.8333, 0.5, 0.1284], ["N", 0.0, 0.8333, 0.1284], ["N", 1.0, 0.3333, 0.1284], ["Ga", 0.1667, 0.6667, 0.1715], ["Ga", 0.3333, 1.0, 0.1715], ["Ga", 0.1667, 0.1667, 0.1715], ["Ga", 0.3333, 0.5, 0.1715], ["Ga", 0.5, 0.8333, 0.1715], ["Ga", 0.5, 0.3333, 0.1715], ["Ga", 0.6667, 0.6667, 0.1715], ["Ga", 0.8333, 1.0, 0.1715], ["Ga", 0.6667, 0.1667, 0.1715], ["Ga", 0.8333, 0.5, 0.1715], ["Ga", 0.0, 0.8333, 0.1715], ["Ga", 1.0, 0.3333, 0.1715], ["N", 0.0, 0.5, 0.1856], ["N", 0.1667, 0.8333, 0.1856], ["N", 0.0, 0.0, 0.1856], ["N", 0.1667, 0.3333, 0.1856], ["N", 0.3333, 0.6667, 0.1856], ["N", 0.3333, 0.1667, 0.1856], ["N", 0.5, 0.5, 0.1856], ["N", 0.6667, 0.8333, 0.1856], ["N", 0.5, 0.0, 0.1856], ["N", 0.6667, 0.3333, 0.1856], ["N", 0.8333, 0.6667, 0.1856], ["N", 0.8333, 0.1667, 0.1856], ["Ga", 0.0, 0.5, 0.2286], ["Ga", 0.1667, 0.8333, 0.2286], ["Ga", 0.0, 0.0, 0.2286], ["Ga", 0.1667, 0.3333, 0.2286], ["Ga", 0.3333, 0.6667, 0.2286], ["Ga", 0.3333, 0.1667, 0.2286], ["Ga", 0.5, 0.5, 0.2286], ["Ga", 0.6667, 0.8333, 0.2286], ["Ga", 0.5, 0.0, 0.2286], ["Ga", 0.6667, 0.3333, 0.2286], ["Ga", 0.8333, 0.6667, 0.2286], ["Ga", 0.8333, 0.1667, 0.2286], ["N", 0.1667, 0.6667, 0.2427], ["N", 0.3333, 1.0, 0.2427], ["N", 0.1667, 0.1667, 0.2427], ["N", 0.3333, 0.5, 0.2427], ["N", 0.5, 0.8333, 0.2427], ["N", 0.5, 0.3333, 0.2427], ["N", 0.6667, 0.6667, 0.2427], ["N", 0.8333, 1.0, 0.2427], ["N", 0.6667, 0.1667, 0.2427], ["N", 0.8333, 0.5, 0.2427], ["N", 0.0, 0.8333, 0.2427], ["N", 1.0, 0.3333, 0.2427], ["H", 0.3333, 1.0, 0.2652], ["H", 0.1667, 0.1667, 0.2652], ["H", 0.3333, 0.5, 0.2652], ["H", 0.5, 0.8333, 0.2652], ["H", 0.6667, 0.6667, 0.2652], ["H", 0.6667, 0.1667, 0.2652], ["H", 0.8333, 0.5, 0.2652], ["H", 0.0, 0.8333, 0.2652], ["H", 1.0, 0.3333, 0.2652], ["O", 0.2795, 0.8014, 0.7773], ["Y", 0.4814, 0.0894, 0.6874], ["O", 0.8403, 0.1681, 0.7683], ["O", 0.3285, 0.6906, 0.6579], ["O", 0.8745, 0.3316, 0.8911], ["O", 0.1225, 0.7977, 0.857], ["O", 0.4625, 0.2314, 0.7175], ["Ti", 0.9851, 0.4697, 0.9193], ["O", 0.2616, 0.035, 0.7671], ["Y", 0.1584, 0.6806, 0.6864], ["O", 0.159, 0.8465, 0.6581], ["O", 0.6717, 0.859, 0.9585], ["Ti", 0.8283, 0.029, 0.9385], ["O", 0.8402, 0.0211, 0.7084], ["O", 0.1686, 0.845, 0.9574], ["O", 0.4652, 0.4528, 0.8602], ["O", 0.2855, 0.9166, 0.7112], ["Ti", 0.6578, 0.4998, 0.9419], ["O", 0.414, 0.4688, 0.725], ["Y", 0.3687, 0.2451, 0.875], ["Y", 0.4992, 0.4536, 0.8125], ["O", 0.6736, 0.626, 0.7823], ["O", 0.1338, 0.3275, 0.7345], ["Ti", 0.6019, 0.5556, 0.7439], ["O", 0.0889, 0.1428, 0.7744], ["Y", 0.4114, 0.7487, 0.8093], ["Y", 0.9872, 0.8081, 0.9321], ["O", 0.1901, 0.141, 0.7069], ["Y", 0.3506, 0.0147, 0.9302], ["O", 0.1479, 0.4925, 0.904], ["O", 0.7102, 0.2051, 0.7036], ["Ti", 0.797, 0.3959, 0.8189], ["O", 0.436, 0.6498, 0.7687], ["O", 0.5224, 0.3697, 0.7683], ["O", 0.2858, 0.3055, 0.9118], ["O", 0.1629, 0.0241, 0.9071], ["O", 0.5306, 0.0483, 0.7553], ["O", 0.2872, 0.6349, 0.7183], ["O", 0.4906, 0.9746, 0.9579], ["O", 0.8172, 0.7749, 0.8381], ["Y", 0.4777, 0.6926, 0.6886], ["Y", 0.6854, 0.9536, 0.748], ["Ti", 0.285, 0.5278, 0.7476], ["O", 0.9964, 0.4808, 0.9585], ["O", 0.5742, 0.025, 0.6536], ["O", 0.995, 0.254, 0.8144], ["Y", 0.3068, 0.2493, 0.7499], ["O", 0.7114, 0.2038, 0.8293], ["Ti", 0.1569, 0.1646, 0.9344], ["O", 0.1524, 0.2421, 0.8564], ["O", 0.1651, 0.3116, 0.9596], ["O", 0.8235, 0.8983, 0.7743], ["O", 0.5072, 0.5419, 0.6597], ["O", 0.8627, 0.8017, 0.8932], ["Ti", 0.1745, 0.2006, 0.818], ["Y", 0.6463, 0.2825, 0.7468], ["O", 0.6758, 0.9863, 0.9119], ["O", 0.0138, 0.8625, 0.7107], ["Y", 0.9728, 0.9997, 0.8695], ["Y", 0.8193, 0.8003, 0.6869], ["O", 0.0273, 0.7817, 0.7846], ["Ti", 0.0315, 0.2766, 0.7719], ["O", 0.8389, 0.1623, 0.9603], ["O", 0.2835, 0.3658, 0.793], ["O", 0.3831, 0.9011, 0.8388], ["O", 0.9765, 0.99, 0.9585], ["O", 0.552, 0.68, 0.8273], ["O", 0.9774, 0.1153, 0.9117], ["Ti", 0.5118, 0.833, 0.9342], ["O", 0.9863, 0.5684, 0.7182], ["Y", 0.0836, 0.4054, 0.8584], ["O", 0.0008, 0.5037, 0.6589], ["Y", 0.2078, 0.9262, 0.8146], ["O", 0.3244, 0.1261, 0.6594], ["O", 0.2084, 0.3255, 0.6594], ["O", 0.5601, 0.9161, 0.7061], ["Y", 0.0158, 0.9303, 0.7572], ["O", 0.8092, 0.0478, 0.8512], ["O", 0.96, 0.4988, 0.8372], ["Ti", 0.3442, 0.9432, 0.7504], ["O", 0.8289, 0.6449, 0.66], ["O", 0.495, 0.6887, 0.9094], ["O", 0.3667, 0.846, 0.9038], ["O", 0.1285, 0.4845, 0.7734], ["O", 0.2913, 0.1452, 0.959], ["Y", 0.8124, 0.4534, 0.6842], ["O", 0.6459, 0.9276, 0.8016], ["Y", 0.6763, 0.1416, 0.8811], ["Y", 0.0201, 0.6017, 0.7641], ["O", 0.7021, 0.4985, 0.7232], ["O", 0.9808, 0.6238, 0.9069], ["O", 0.6737, 0.5232, 0.9029], ["O", 0.8197, 0.4215, 0.7793], ["O", 0.2624, 0.6276, 0.8485], ["Y", 0.6144, 0.6587, 0.8756], ["O", 0.3364, 0.191, 0.8258], ["O", 0.869, 0.169, 0.6581], ["O", 0.4932, 0.1547, 0.8932], ["O", 0.0112, 0.9939, 0.6606], ["O", 0.7056, 0.4729, 0.8346], ["Y", 0.319, 0.4997, 0.9323], ["O", 0.374, 0.6881, 0.9595], ["O", 0.6587, 0.351, 0.9578], ["O", 0.6576, 0.7245, 0.7227], ["O", 0.6818, 0.854, 0.6602], ["O", 0.0681, 0.0096, 0.8246], ["Ti", 0.7925, 0.1035, 0.8151], ["Y", 0.8936, 0.6408, 0.8642], ["Ti", 0.725, 0.7806, 0.8058], ["O", 0.5036, 0.4997, 0.9584], ["Ti", 0.7131, 0.0378, 0.681], ["O", 0.6124, 0.3203, 0.6594], ["Y", 0.4077, 0.3379, 0.6807], ["Ti", 0.2768, 0.782, 0.8676], ["O", 0.8114, 0.6529, 0.9598], ["Y", 0.0432, 0.2099, 0.6908], ["Ti", 0.1472, 0.9803, 0.6832]]}, "definitions": "The barrier for holes is the channel's valence edge less the insulator's, and that for electrons is the insulator's conduction edge less the channel's. By our own rule, the glass's valence edge passes over one filled level for every 20 anions, which in oxides usually puts it 0.2 to 0.7 eV under the highest, and with nitrogen can put it further. Its conduction edge passes over up to as many empty levels that are spread over fewer than ten atoms.", "run_times": ["r²SCAN and HSE06 on the channel's crystal (4 atoms): 11 s on 16 vCPUs (Intel Xeon).", "melt, quench and vibrations of the glass with PET-MAD, 6 runs (100 atoms): 2,021 to 2,573 s each on 4 vCPUs (AMD EPYC).", "r²SCAN relaxation of the glass in the DFT code, 6 runs (100 atoms): 117 to 569 s each on 16 vCPUs (AMD EPYC, Intel Xeon).", "levels of the glass in the DFT code, once with HSE06 and twice with dielectric-dependent PBE0, 6 runs (100 atoms): 233 to 410 s each on 16 vCPUs (AMD EPYC, Intel Xeon).", "melt and quench of the insulator on the channel with PET-MAD, 10 runs (285 atoms): 504 to 1,901 s each on 16 vCPUs (AMD EPYC, Intel Xeon).", "r²SCAN relaxation of the stack in the DFT code, 10 runs (375 atoms): 374 to 1,716 s each on 16 vCPUs (Intel Xeon)."]}